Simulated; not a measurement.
{"formula": "YGa6", "space_group": "P4/nbm", "property": "Seebeck coefficient against doping and temperature", "of": {"carriers": "holes"}, "method": {"name": "Boltzmann equation at a constant relaxation time, on r²SCAN's bands with spin–orbit coupling", "program": "The DFT code and BoltzTraP2 26.3.1", "known_error": "In our tests on six undoped semimetals at 300 K, it had the wrong sign in four, and missed the measured coefficients by 9 to 177 μV/K. In later tests with the DFT code on ScAs and WSi₂, whose bands overlap by over 1 eV, it had the right signs, and missed their small coefficients by up to 7 μV/K. Our only test on a doped crystal whose bands overlap by over 0.1 eV in r²SCAN was Cu₃SbSe₄, which is really a semiconductor, and there it missed measured coefficients by up to 340 μV/K."}, "notes": ["Each mass is that of one parabolic band with as many holes and the same conductivity or Seebeck coefficient. Those are of the holes alone, and count the undoped crystal's own among them.", "The values without an axis are for grains of all orientations side by side.", "While one sign of carrier conducts, the coefficient depends on how the relaxation time changes with energy, and not on its length. The second set of values has scattering in proportion to the density of states, which in doped crystals missed measurements by more, nearly always falling short, and sometimes had the wrong sign. Among undoped semimetals it had the measured sign in CoSi, NbP, NbAs, TaAs and ScAs, but on r²SCAN's bands not in Fe₂VAl.", "Doping only moves the Fermi level in the static crystal's bands, which is crude at 10²¹ per cm³. Phonon drag and polarons are left out, and whether the crystal can be so doped or so heated isn't calculated."], "caution": "Some of these results are doubtful; see the notes after them.", "structure": {"origin_choice": 2, "cell": {"a": 5.933, "c": 7.505}, "sites": [["Y", "2c", 0.75, 0.25, 0], ["Ga", "4g", 0.25, 0.25, 0.1616], ["Ga", "8m", 0.064, 0.936, 0.3499]], "relaxed_in": "r²SCAN", "starting_structure": "a measured one from the Crystallography Open Database"}, "values": {"seebeck_coefficient_microvolt_per_K": null}, "ground_state": {"method": "r²SCAN", "program": "dft", "energy_above_hull_meV_per_atom": 0, "magnetic_order": "none"}, "notes_on_the_results": {"notes": ["The interpolation misses further points by about 21 meV, which is more than our check allows. So the figures are only a guide, and aren't counted as this crystal's values.", "The undoped crystal's own electrons and holes change the coefficient by 10 μV/K or more up to 10²¹ per cm³ at 300 K, up to 10²¹ at 600 K and up to 10²¹ at 900 K, and the second set's often at heavier doping and lower temperature too. Those values, of which some even have their sign reversed, hang on the overlap, and on giving electrons and holes the same relaxation time. r²SCAN can close a real gap.", "The bands have an overlap of 1.24 eV, against an overlap of 1.24 eV without spin–orbit coupling. A narrow gap or an overlap can change much with the method, and these results with it.", "Within 0.3 eV of their top, the valence bands have maxima at a point near k = (0.5, 0.33, 0) (4 valleys), at a point near k = (0.27, 0, 0.5) (4 valleys, 0.05 eV lower) and at a point near k = (0.5, 0.5, 0.08) (2 valleys, 0.10 eV lower). Here k is in the reciprocal axes of the conventional cell. Valleys with a barrier of under 15 meV between them count as one.", "BoltzTraP2 interpolated the bands from 633 k-points that symmetry leaves distinct, and misses further points in and around the overlap by about 21 meV.", "If the real crystal has a gap, even HSE06 may leave it too narrow or closed, since the structure was relaxed without one, which can move the bonds that set it.", "The undoped values hang on the overlap, and the coefficient above all on the assumption that electrons and holes have the same relaxation time.", "The highest power factor is sought among the dopings of 10¹⁷ to 10²¹ per cm³ that give the coefficient the carriers' own sign, and leave the Fermi level within 0.5 eV of the overlap. At 600 and 900 K it is still rising at one of those limits. At 300 K there is no such doping. At 600 and 900 K its coefficient is under 100 μV/K in size, so the carriers' own conduction of heat would leave a poor thermoelectric."]}, "run_times": {"this_property": ["r²SCAN+SOC single point with band energies, 6 runs (14 atoms, 192 k-points): from 19 s (bands at 24 k-points) to 58 s (bands at 129 k-points) on 16 vCPUs (AMD EPYC), summing to 4.9 min.", "BoltzTraP2, band interpolation and Boltzmann transport (14 atoms, 16 bands, 633 irreducible k-points): 11 s on 4 vCPUs (Intel Xeon).", "BoltzTraP2, band interpolation and search for valleys (14 atoms, 16 bands, 633 irreducible k-points): 8 s on 4 vCPUs (Intel Xeon).", "Together these used 79 vCPU-minutes."]}}